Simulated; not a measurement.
{"formula": "S2O5F2", "space_group": "P-42_1c", "property": "effective masses", "method": {"name": "r²SCAN+rVV10 without spin–orbit coupling or phonons, as the bare bands' conductivity masses, averaged over each edge's carriers at 300 K", "program": "The DFT code and BoltzTraP2 26.3.1"}, "notes": ["A carrier's mass is the harmonic mean over directions.", "The distance to the next band is the least at one k-point, among the states within 0.1 eV of the edge.", "A density-of-states mass gives the effective density of states at 300 K, and can lie under the conductivity mass where a band isn't parabolic.", "Values are capped at 50 mₑ. A heavier mass is only rough, and the interpolation's noise can make it far too light.", "The remaining notes are on the crystal's structure and ground state.", "In a crystal of molecules, the gap in r²SCAN+rVV10 was typically 35 to 45% narrower than by G₀W₀ in our tests."], "caution": "Some of these results are doubtful; see the notes after them.", "structure": {"cell": {"a": 7.412, "c": 9.089}, "sites": [["S", "8e", 0.0789, 0.3247, 0.1373], ["O", "4d", 0, 0.5, 0.2226], ["O", "8e", 0.0268, 0.7105, 0.0115], ["O", "8e", 0.1155, 0.2004, 0.2505], ["F", "8e", 0.0943, 0.2407, 0.585]], "relaxed_in": "r²SCAN+rVV10", "starting_structure": "a measured one from the Crystallography Open Database"}, "values": {"electron_mass_mₑ": 0.77, "electron_masses_by_direction_mₑ": {"in the ab plane": 0.73, "along c": 0.87}, "electron_density_of_states_mass_mₑ": 0.76, "effective_density_of_conduction_states_at_300_K_per_cm3": 1.7e+19, "conduction_bottom_at": "Γ", "distance_to_the_next_conduction_band_eV": 0.76, "hole_mass_mₑ": 29, "hole_masses_by_direction_mₑ": {"in the ab plane": 21, "along c": "over 50"}, "hole_density_of_states_mass_mₑ": 24, "effective_density_of_valence_states_at_300_K_per_cm3": 3e+21, "valence_top_at": "Z", "distance_to_the_next_valence_band_eV": 0.0}, "ground_state": {"method": "r²SCAN+rVV10", "program": "dft", "energy_above_hull_meV_per_atom": 0, "magnetic_order": "none"}, "notes_on_the_results": {"notes": ["The valence band comes within 0.02 eV of its top at Γ too.", "Holes, whose edge lies at Z: 20.9 mₑ in the ab plane and 110 along c, with a harmonic mean of 28.6. Their band comes within 0.02 eV of that edge at Γ, where the gap counts as direct. Their density-of-states mass, with all bands and valleys, is 24.5 mₑ. Two bands meet at the edge, to within 5 meV."], "on_the_method": {"known_error": "We have no test on crystals of molecules or on bands as narrow as its holes', whose masses depend strongly on the functional, and whose real carriers often hop as small polarons."}}, "run_times": {"this_property": ["r²SCAN+rVV10 single point with band energies, 5 runs (36 atoms, 3×3×3 k-mesh): from 22 s (bands at 18 k-points) to 86 s (bands at 320 k-points) on 16 vCPUs, summing to 4.4 min.", "r²SCAN+rVV10 single point with band energies (36 atoms, 3×3×3 k-mesh, bands at 1 k-point): 41 s on 4 vCPUs (Intel Xeon).", "BoltzTraP2, band interpolation and Boltzmann transport (36 atoms, 14 bands, 140 irreducible k-points): 4 s on 4 vCPUs (Intel Xeon).", "Together these used 73 vCPU-minutes."]}}